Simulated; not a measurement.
{"formula": "LaCo3Sn2", "space_group": "P6_3/mmc", "property": "relaxed structure and formation energy", "method": {"name": "r²SCAN", "program": "dft", "known_error": "On magnetic metals in our tests, it missed measured formation enthalpies by 0.08 eV per atom and volumes by 2% on average. Its competing phases and elements may have used any of our builds. Put on one zero, their energies agreed within 0.13 meV per atom in nine of ten, but about one magnetic run in fifty ended in another state."}, "notes": ["The values with spin–orbit coupling rest on a further run, with no atom moved and the spins started along c. All the others leave it out.", "The hull is built from a list of measured and predicted phases of these elements, in the same method. Most of those were relaxed by a learned potential and then loosely by DFT, which in a few left the potential's cell as it was.", "In our tests the cohesive energies of 22 transition metals missed by 0.4 eV per atom on average, and a compound carries its elements' errors in proportion.", "The states at the Fermi level are averaged over about 0.1 eV.", "A label such as Co1 counts that element's sites, in the structure's order.", "The formation energy is relative to double hcp La, ferromagnetic fcc Co (lower in r²SCAN than its usual form) and grey Sn.", "Our list of phases has no other structure of this formula, so none was compared.", "r²SCAN puts the magnetic metals Cr, Fe and Co too low in energy beside many of their compounds, so one that has been made can seem unstable, most of all where that element is among its competing phases. In our tests, the formation energies of CoSb, Co₂P, Zr₂Co, HfCo₂, FeGe, FeSi and Cr₃Si lay about 0.1 to 0.2 eV per atom above measured ones, but those of Pt's alloys with Cr or Fe (CrPt₃, FePt, FePt₃ and Fe₃Pt) lay about as far below. r²SCAN puts grey tin, the reference for Sn, about 0.1 eV per atom too far below white tin, the metal (against the real difference in Mehl et al., arXiv:2010.07168). So a metal's formation energy can be about 0.1 eV too high for each Sn atom, as our fit to measured intermetallics also finds, with a wide scatter. That changes its energy above the hull only where elemental Sn is a competing phase.", "r²SCAN can give a metal moments that are too large, or that the real one lacks, and can choose the wrong order."], "caution": "Some of these results are doubtful; see the notes after them.", "structure": {"cell": {"a": 4.19, "c": 15.451}, "sites": [["La", "2b", 0, 0, 0.25], ["Co", "2a", 0, 0, 0], ["Co", "4f", "1/3", "2/3", 0.0525], ["Sn", "4f", "1/3", "2/3", 0.6112]], "relaxed_in": "r²SCAN", "before_relaxation": {"source": "a guess, made by putting other elements into a known structure and scaling its cell", "space_group": "P6_3/mmc", "cell": {"a": 4.307, "c": 14.465}, "sites": [["La", "2b", 0, 0, 0.25], ["Co", "2a", 0, 0, 0], ["Co", "4f", "1/3", "2/3", 0.0753], ["Sn", "4f", "1/3", "2/3", 0.6006]]}}, "values": {"formation_energy_eV_per_atom": -0.179, "energy_above_hull_meV_per_atom": 184, "cohesive_energy_eV_per_atom": 4.28, "band_gap_eV": 0.0, "states_at_fermi_level_per_eV_per_atom": 0.76, "unenhanced_sommerfeld_coefficient_mJ_per_K2_per_mol_of_atoms": 1.79, "density_g_per_cm3": 7.82, "volume_Å3_per_atom": 19.58, "magnetic_order": "antiferromagnetic", "kind_of_order_is_decided_in_this_method": false, "net_moment_μB_per_formula_unit": 0.0, "formation_energy_with_spin_orbit_eV_per_atom": -0.18, "band_gap_with_spin_orbit_eV": 0.0, "states_at_fermi_level_with_spin_orbit_per_eV_per_atom": 0.76, "dimensions_of_bonding": 3, "is_polar": false, "nearest_neighbours_Å": {"Co–Sn": 2.53, "Co–Co": 2.55, "La–Sn": 3.23}, "neighbours": {"La": "6 Sn at 3.23 Å [trigonal prism]", "Co1": "6 Co at 2.55 Å and 6 Sn at 2.97 Å", "Co2": "4 Sn (1 at 2.53 and 3 at 2.58 Å) and 3 Co at 2.55 Å", "Sn": "7 Co (1 at 2.53, 3 at 2.58 and 3 at 2.97 Å) and 3 La at 3.23 Å"}, "shortest_distances_of_other_pairs_Å": {"La–Co": 3.86}, "lowest_mixture_of_other_formulas": [{"formula": "Co", "share_of_atoms": 0.5}, {"formula": "La3Sn5", "space_group": "Fdd2", "share_of_atoms": 0.267, "formation_energy_eV_per_atom": -0.801, "structure_is_by_analogy": true}, {"formula": "La2Sn5", "space_group": "Cmmm", "share_of_atoms": 0.233, "formation_energy_eV_per_atom": -0.641, "structure_is_from": "the Materials Project"}], "energy_above_that_mixture_meV_per_atom": 184}, "notes_on_the_results": {"notes": ["DFT reaches this structure both by itself and after a learned potential has taken the relaxation's first steps. No distortion of lower symmetry was looked for, except any that an order of spins or orbitals brings, so the crystal may be unstable against one.", "The magnetic order is undecided, since the lowest states are too close to rank with confidence."]}, "run_times": {"relaxation_and_ground_state": ["The learned potential PET-OMat, first guess at the structure, which DFT may not use (12 atoms): 9 s on 4 vCPUs (Intel Xeon).", "r²SCAN single point, 7 runs (12 atoms): from 11 s (300 k-points, light settings) to 87 s (300 k-points, spin-polarised, light settings) on 4 vCPUs, summing to 4.0 min.", "r²SCAN single point, 21 runs (spin-polarised): from 9 s (12 atoms, 300 k-points, light settings) to 2.2 min (48 atoms, 108 k-points) on 16 vCPUs (AMD EPYC), summing to 11 min.", "r²SCAN relaxation, 7 runs (spin-polarised): from 9 s (12 atoms, 98 k-points, 2 steps) to 2.9 min (48 atoms, 48 k-points, 6 steps) on 16 vCPUs (AMD EPYC), summing to 5.7 min.", "r²SCAN single point (12 atoms, 300 k-points, spin-polarised, light settings): 3.0 min on 16 vCPUs (AMD EPYC).", "r²SCAN single point with band energies (12 atoms, 576 k-points, bands at 155 k-points, spin-polarised): 34 s on 16 vCPUs (AMD EPYC).", "r²SCAN single point with density of states (12 atoms, 98 k-points, 784-point k-mesh for the density of states, spin-polarised): 18 s on 16 vCPUs (AMD EPYC).", "r²SCAN+SOC single point with density of states (12 atoms, 98 k-points, 784-point k-mesh for the density of states): 45 s on 16 vCPUs (AMD EPYC).", "Together these used 6.0 vCPU-hours."]}}